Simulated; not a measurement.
{"formula": "NpZrS4", "space_group": "C2/m", "property": "band gap", "method": {"name": "HSE06, without phonons or spin–orbit coupling", "program": "dft", "known_error": "We have no test on such magnets, and in our tests on four magnetic dioxides of actinides HSE06 missed the measured gap by 0.3 eV on average."}, "notes": ["Whether the gap is direct is judged in the zone of the magnetic cell, which is twice as large as the crystal's primitive cell and folds its bands.", "Spin–orbit coupling, which is left out, splits a partly filled f shell, and may change this gap markedly.", "The remaining notes are on the crystal's structure and ground state.", "A partly filled 5f shell has several states in r²SCAN, and a calculation can end in one that is up to 0.1 eV per atom above the lowest, with another gap and another ranking of the magnetic orders.", "The ground state's moments on neptunium are the spins alone, without the orbital moments that spin–orbit coupling brings. The real moments on neptunium, and their order, may be quite different, or they may vanish.", "r²SCAN puts the filled 5f levels of neptunium too high and the empty ones too low, so the real gap may be much wider than r²SCAN's.", "r²SCAN+rVV10 can choose the wrong magnetic order, or give one to a crystal that really has none."], "values": {"band_gap_eV": 2.22, "gap_type": "indirect", "least_direct_gap_eV": 2.37, "band_gap_with_spin_orbit_eV": null}, "structure": {"cell": {"a": 11.887, "b": 3.858, "c": 6.707, "beta": 101.37}, "sites": [["Np", "2a", 0, 0, 0], ["Zr", "2d", 0, 0.5, 0.5], ["S", "4i", 0.1187, 0, 0.3848], ["S", "4i", 0.3786, 0, 0.1404]], "relaxed_in": "r²SCAN+rVV10", "starting_structure": "a calculated one from the Alexandria database"}, "ground_state": {"method": "r²SCAN+rVV10", "program": "dft", "energy_above_hull_meV_per_atom": 109, "band_gap_eV": 1.15, "band_gap_with_spin_orbit_eV": 1.06, "magnetic_order": "antiferromagnetic"}, "notes_on_the_results": {"notes": ["HSE06 with spin–orbit coupling isn't set up here for magnets. The change that the coupling makes in r²SCAN+rVV10 would leave a gap of 2.14 eV, but what it does to this partly filled shell there needn't hold in HSE06."]}, "run_times": {"this_property": ["HSE06 single point with band energies, 2 runs (12 atoms, 24 k-points, bands at 5 k-points, spin-polarised): 9.3 to 16 min each on 16 vCPUs (Intel Xeon).", "PBEsol+U single point, 2 runs (12 atoms, 12 k-points, spin-polarised): 10 to 93 s each on 4 vCPUs (Intel Xeon).", "PBEsol+U search for the lowest filling of the orbitals (12 atoms, 12 k-points, spin-polarised, light settings): 1.7 min on 4 vCPUs (Intel Xeon).", "Together these used 6.9 vCPU-hours."]}}